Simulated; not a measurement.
{"formula": "PuPt2", "space_group": "Fd-3m", "property": "Bader charges", "method": {"name": "r²SCAN, with Bader's analysis of the density", "program": "our DFT code", "known_error": "In our tests on over 100 crystals, our DFT code's and VASP's mean charges of an element differed by 0.01 e in the median, and by about 0.3 e at most, in perchlorates, where our DFT code's match a calculation with all the electrons."}, "notes": ["A Bader charge is not an oxidation state: in a salt it's usually smaller, and in an alloy it also counts how the atoms share the space.", "Our own script averages the atoms' charges, and gives any maximum of the density on a bond between two like atoms of a non-metal or metalloid to those atoms.", "Electrons between the atoms, as in an electride, count as an atom's unless the density has a maximum there.", "The values leave out spin–orbit coupling.", "The remaining notes are on the crystal's structure and ground state.", "A partly filled 5f shell has several states in r²SCAN, and a calculation can end in one that is up to 0.1 eV per atom above the lowest, with another gap and another ranking of the magnetic orders. In our tests, r²SCAN's volumes for metals with moments on plutonium ran from 6% too small to 10% too large.", "The ground state's moments on plutonium are the spins alone, without the orbital moments that spin–orbit coupling brings. The real moments on plutonium, and their order, may be quite different, and in many such metals they vanish.", "DFT can miss strong correlation in the 5f bands of plutonium, so the real states at the Fermi level may be quite different.", "r²SCAN can give a metal moments that are too large, or that the real one lacks, and can choose the wrong order."], "caution": "The crystal's structure or ground state is in some doubt; see the notes after the results.", "structure": {"origin_choice": 2, "cell": {"a": 7.703}, "sites": [["Pu", "8a", 0.125, 0.125, 0.125], ["Pt", "16d", 0.5, 0.5, 0.5]], "relaxed_in": "r²SCAN", "starting_structure": "a measured one from the Crystallography Open Database"}, "values": {"mean_charges_e": {"Pu": 1.4, "Pt": -0.7}, "mean_basin_volumes_Å3": {"Pu": 19.3, "Pt": 18.9}}, "ground_state": {"method": "r²SCAN", "program": "our DFT code", "energy_above_hull_meV_per_atom": 0, "magnetic_order": "ferromagnetic", "kind_of_order_is_decided_in_this_method": false}, "notes_on_the_results": {"notes": ["The remaining notes are on the crystal's structure and ground state.", "The magnetic order is undecided, since an order that lay near or below parallel spins in rougher runs has no final run on this structure.", "A distortion to a lower symmetry strains the crystal by up to 0.5% and shifts atoms by up to 0.03 Å, which is averaged out in the structure that is given."]}, "run_times": {"this_property": ["Our DFT code, r²SCAN single point with Bader charges (12 atoms, 512 k-points, spin-polarised): 2.3 min on 16 vCPUs (AMD EPYC)."]}}